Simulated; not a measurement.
{"formula": "Sr3BiRhO6", "space_group": "R-3c", "property": "electronic permittivity and Born charges", "method": {"name": "HSE06 perturbation theory, with the ions held, on the structure from r²SCAN", "program": "dft", "known_error": "In our tests of HSE06 on 19 crystals without moments, the electronic permittivity was typically 2% from the measured one, and at worst 35% too low."}, "notes": ["The indices and the reflectance, at normal incidence, hold well below the gap and above the vibrations, and the polarisability is by Clausius and Mossotti's relation. A single permittivity is a mean over directions, and the single index and the reflectance follow from the mean electronic permittivity. The principal indices are listed lowest first, and the birefringence is their spread.", "Tensors have x along a and y in the plane of a and b, and a Born tensor is that of the atom at its site's listed position, with a row for each direction of the field.", "The structure's stability wasn't tested in HSE06.", "The values leave out spin–orbit coupling.", "The remaining notes are on the crystal's structure and ground state.", "With spin–orbit coupling a gap in r²SCAN is usually too narrow, so it needn't be nearer the real one than the gap without."], "structure": {"cell": {"a": 9.733, "c": 11.765}, "sites": [["Sr", "18e", 0.3684, 0, 0.25], ["Bi", "6a", 0, 0, 0.25], ["Rh", "6b", 0, 0, 0], ["O", "36f", 0.0241, 0.1824, 0.3946]], "relaxed_in": "r²SCAN", "starting_structure": "a guess, made by putting other elements into another crystal's structure, and relaxing or resizing it with learned potentials"}, "values": {"electronic_permittivity": 4.8, "refractive_index": 2.19, "principal_refractive_indices": [2.061, 2.061, 2.429], "birefringence": 0.367, "reflectance_below_the_gap": 0.139, "electronic_polarisability_Å3_per_formula_unit": 21.5, "electronic_permittivity_tensor": [[4.25, 0, 0], [0, 4.25, 0], [0, 0, 5.9]], "born_charges_e": [{"site": "Sr", "mean": 2.69, "tensor": [[2.6, 0, 0], [0, 3.06, 0.43], [0, 0.17, 2.39]]}, {"site": "Bi", "mean": 4.2, "tensor": [[2.42, 0, 0], [0, 2.42, 0], [0, 0, 7.75]]}, {"site": "Rh", "mean": 1.72, "tensor": [[1.32, 0, 0], [0, 1.32, 0], [0, 0, 2.5]]}, {"site": "O", "mean": -2.33, "tensor": [[-1.59, 0.56, -0.04], [0.48, -2.49, -0.06], [-0.01, -0.11, -2.9]]}]}, "ground_state": {"method": "r²SCAN", "program": "dft", "energy_above_hull_meV_per_atom": 0, "magnetic_order": "none"}, "notes_on_the_results": {"notes": ["The remaining notes are on the crystal's structure and ground state.", "Without spin–orbit coupling, a wide gap in r²SCAN of an oxide of Bi is typically within about 10% of the measured edge of absorption."]}, "run_times": {"this_property": ["HSE06 single point (22 atoms, 3×3×3 k-mesh): 17 s on 16 vCPUs (AMD EPYC).", "HSE06 DFPT permittivity and Born charges with their ground state (22 atoms, 3×3×3 k-mesh, further k-points of its own for the field's response): 83 s on 32 vCPUs (Intel Xeon).", "Together these used 49 vCPU-minutes."]}}